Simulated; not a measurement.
{"formula": "Mg3Ir", "space_group": "P6_3cm", "property": "electron–phonon coupling and superconductivity", "method": {"name": "Harmonic phonons and their coupling to the electrons by linear response in PBEsol, with spin–orbit coupling, and then the isotropic Eliashberg equations, with an assumed μ* of 0.13, the conventional value (arXiv:cond-mat/9604124), which we take at the phonons' root mean square energy", "program": "dft", "known_error": "In our tests on 11 heavy superconductors it gave 0.4 to 3.4 times the measured transition temperatures, and typically 0.8 times."}, "notes": ["The mesh of phonons stands for a supercell 16 Å wide. The electrons' smearing of 0.4 eV, with which the phonons were calculated, can hide a weak charge-density wave. For the sums over the Fermi surface, the phonons and their coupling were interpolated onto a much denser mesh.", "A transition temperature of zero means that none was found down to 0.1 K.", "It's in PBEsol since we don't run r²SCAN's linear response with spin–orbit coupling."], "caution": "Some of these results are doubtful; see the notes after them.", "values": {"electron_phonon_coupling_lambda": 0.22, "lambda_by_the_element_that_moves": {"Mg": 0.12, "Ir": 0.11}, "three_lowest_branches_share_of_lambda_percent": 18, "most_strongly_coupled_share_of_the_zone_that_gives_half_of_lambda_percent": 47, "superconducting_temperature_K": 0.0, "superconducting_temperature_at_other_mu_star_K": {"0.10": 0, "0.16": 0}, "superconducting_temperature_anisotropic_K": 0.0, "sommerfeld_coefficient_with_phonon_enhancement_mJ_per_K2_per_mol_of_formula_units": 4.2, "states_of_both_spins_at_fermi_level_per_eV_per_atom": 0.37, "plasma_energy_eV": 4.1, "root_mean_square_fermi_speed_1e6_m_per_s": 0.56, "coupling_weighted_logarithmic_mean_phonon_energy_meV": 13, "coupling_weighted_root_mean_square_phonon_energy_meV": 20, "lambda_times_mean_square_phonon_energy_meV2": 90, "phonon_energy_below_which_half_of_lambda_lies_meV": 11, "highest_phonon_energy_meV": 43}, "structure": {"cell": {"a": 7.856, "c": 8.204}, "sites": [["Mg", "2a", 0, 0, 0], ["Mg", "4b", "1/3", "2/3", 0.1095], ["Mg", "6c", 0.2872, 0, 0.2368], ["Mg", "6c", 0.3714, 0, 0.8961], ["Ir", "6c", 0.3282, 0, 0.567]], "relaxed_in": "r²SCAN", "starting_structure": "a calculated one from the Materials Project"}, "ground_state": {"method": "r²SCAN", "program": "dft", "energy_above_hull_meV_per_atom": 0, "magnetic_order": "none"}, "notes_on_the_results": {"notes": ["The values aren't for the structure given, but for the one to which it relaxes again in PBEsol without spin–orbit coupling, where its volume is 0.5% smaller.", "With an eighth of the points on the mesh for the Fermi surface, λ comes out within 1%. The full mesh's density of states is within 3% of the converged one. The phonons' own mesh wasn't refined."]}, "run_times": {"this_property": ["PBEsol single point, 2 runs (24 atoms): 15 s (3×3×3 k-mesh) and 57 s (294 k-points) on 4 vCPUs (Intel Xeon).", "PBEsol relaxation (24 atoms, 5×5×5 k-mesh, 4 steps): 10 s on 16 vCPUs (Intel Xeon).", "PBEsol+SOC DFPT electron–phonon coupling with its ground state, Boltzmann resistivity and Eliashberg equations (24 atoms, 4×4×4 k-mesh, 2×2×2 q-mesh, 12×12×12 fine k- and q-mesh): 1.8 h on 60 vCPUs (Intel Xeon).", "Together these used 108 vCPU-hours."]}}